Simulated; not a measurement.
{"material": "amorphous SiO₂/largely crystalline HfO₂ with an oxide layer of 75% Ga and 25% Te", "family": "dipole layers between amorphous silica and largely crystalline hafnia", "design": {"dopant": "Te", "codopant": "Ga", "share": 75}, "added_cations_1e14_per_cm2": {"Ga": 5.44, "Te": 1.81}, "method": "Learned potentials made this structure. NEP89 quenched the two films, and PET-MAD relaxed them, and then, with every mass set to 25 u, melted the middle of the stack at 5000 K, held it at 3200 K for 4.5 ps, cooled it to 1400 K in 9 ps and then to 100 K, and relaxed it. r²SCAN at 500 eV (PAW, Γ point, dipole correction) then relaxed it for up to 12 steps, towards 0.12 eV/Å. Atoms tagged 0 stayed where the potentials put them, and those tagged 2 moved as one body. The undoped stacks' and crystalline oxides' values were calculated beforehand in the DFT code, with the same PAW files. A threshold shift is the vacuum step of a blank, which is the same stack with a layer of HfO₂, less this stack's.", "check_against_measurements": "This method missed its check: for six elements, differences between mean shifts were 0.32 V off, where 0.25 was allowed and predicting no change gives 0.44. That supports a large change's direction, and not its size. The other quantities are unchecked. No measured shift was compared for Ga. No measured shift was compared for Te.", "limits": "There is no silicon channel, gate metal or fixed charge, and the layer was put at the interface by hand. The potentials have no explicit long-range electrostatics. PET-MAD's energies favour large dipoles more than r²SCAN's do, so it probably exaggerates differences between layers. The slab's free faces can set its gap. The melt's height is fixed by an assumed volume for each oxide, which the added thickness mostly repeats.", "note": "This is one small glass. Its step scatters from glass to glass by 0.6 to 1.2 V, depending on the layer, so only the mean of many is a prediction. A state's shares are as the DFT code divides it among the atoms, and another division would give other shares.", "zero_of_the_shifts": "The blank only adds HfO₂ to HfO₂, which should shift nothing, yet its vacuum step lies 0.26 ± 0.05 V from that of the stack with no layer, for an unknown cause. So the zero of these shifts is unsure by about that much, and those from the blank were mostly more negative than the measured ones. This layer's mean shift is negative from the blank and positive from the stack with no layer, so the calculation doesn't show which way it moves a threshold.", "threshold_shift_of_all_cells_V": {"mean": -0.071, "standard_error": 0.067, "cells": 128, "mean_from_the_stack_with_no_layer": 0.193}, "r2SCAN": {"vacuum_step_hafnia_less_silica_eV": -1.588, "slab_gap_eV": 3.795, "highest_filled_state_shares": {"O": 0.93, "Si": 0.0, "Hf": 0.03, "Ga": 0.02, "Te": 0.01}, "lowest_empty_state_shares": {"O": 0.42, "Si": 0.0, "Hf": 0.02, "Ga": 0.03, "Te": 0.52}, "threshold_shift_V": 0.704, "largest_force_left_eV_per_angstrom": 0.749, "dopants": {"Ga": {"effective_coordination_number": 3.84, "oxygen_bond_angstrom": 1.865, "share_of_its_oxygens_on_Si": 0.16, "share_of_its_oxygens_on_Hf": 0.58}, "Te": {"effective_coordination_number": 3.42, "oxygen_bond_angstrom": 1.913, "share_of_its_oxygens_on_Si": 0.43, "share_of_its_oxygens_on_Hf": 0.14}}, "Si_O_Si_bridges": 44, "oxygens_on_one_Si": 8, "O_O_bonds": 0}, "structure_from_the_learned_potentials": {"cell_angstrom": [10.5, 10.5, 29.0], "elements": "O Si O O O O Si O O O Si O O Si O O Si Si Si O O Si O O O Si Si O Si O O O Si O O Si Si O O Si O Si O Si O O O O Si Si O O Si O O Si O O Si O O O O O O O Si O O O Si O O O Hf O O O O O Hf O O Hf O O Hf O O O Hf O O O Hf O O O Hf O Hf O O O O O O O O O O O Hf O O Hf Hf Hf O O Hf O O Hf Hf Hf Hf Hf Hf Hf O O O Hf Hf Hf O O O O O O Hf O O O Ga O Te Te Ga O O Ga O Ga Ga O O O O O O O Ga", "tags": "010010001011001101110100101100110100100110001000000100100001011101101111112212221112112212212112212111222112122222112122222121222111111121111212111111111111111111111", "positions_angstrom": [[7.891, 5.193, 6.489], [9.338, 1.787, 10.538], [6.822, 0.282, 8.219], [1.609, 0.13, 8.169], [1.802, 2.032, 10.37], [0.536, 1.276, 6.048], [8.693, 3.921, 7.153], [8.406, 7.182, 8.19], [3.477, 9.106, 11.922], [0.491, 7.145, 8.083], [8.739, 4.684, 10.28], [7.812, 1.701, 10.036], [2.058, 3.404, 5.539], [9.74, 7.282, 9.129], [9.597, 6.099, 10.283], [7.051, 8.868, 10.054], [4.563, 2.6, 8.428], [2.35, 7.963, 11.755], [0.884, 2.931, 15.935], [7.216, 4.941, 10.835], [5.439, 8.671, 7.922], [9.954, 9.343, 11.361], [3.94, 5.146, 5.4], [1.858, 6.798, 5.81], [2.622, 4.775, 9.879], [4.308, 0.776, 6.099], [5.906, 5.817, 11.372], [0.887, 8.773, 11.918], [6.03, 9.64, 9.073], [7.02, 7.79, 6.016], [6.052, 9.767, 12.334], [4.027, 1.07, 12.446], [7.302, 1.797, 8.485], [9.871, 8.733, 9.852], [4.41, 7.724, 5.654], [0.564, 7.515, 6.486], [7.081, 8.688, 11.669], [9.622, 7.086, 5.858], [4.414, 2.258, 5.35], [2.822, 3.342, 10.636], [9.829, 0.512, 11.476], [1.221, 1.483, 8.972], [6.127, 2.892, 8.525], [3.434, 6.524, 6.136], [4.975, 5.239, 12.586], [3.928, 3.719, 7.473], [5.436, 10.142, 5.742], [4.317, 1.161, 7.691], [8.194, 6.815, 6.61], [3.628, 3.622, 5.884], [8.135, 2.38, 7.201], [2.54, 6.918, 12.97], [0.884, 2.815, 6.468], [3.536, 6.479, 7.746], [10.127, 1.46, 9.166], [1.424, 10.497, 6.548], [8.848, 4.271, 8.714], [2.868, 0.084, 5.811], [5.616, 8.594, 6.305], [9.455, 3.366, 11.051], [0.703, 9.109, 6.229], [6.528, 7.206, 11.984], [2.77, 3.378, 12.252], [4.905, 10.304, 10.08], [10.112, 3.799, 6.38], [4.141, 2.71, 9.964], [3.416, 6.166, 9.414], [1.507, 2.741, 7.984], [4.934, 6.085, 10.058], [8.623, 8.84, 12.166], [4.603, 10.228, 11.702], [2.573, 7.318, 10.247], [5.157, 8.893, 17.745], [8.364, 3.806, 17.972], [10.221, 0.68, 22.12], [8.474, 10.064, 21.833], [10.281, 0.994, 19.999], [6.722, 9.742, 23.645], [8.472, 7.34, 21.641], [8.469, 2.091, 21.634], [10.093, 5.101, 17.958], [3.203, 3.418, 19.465], [8.156, 2.882, 15.078], [4.971, 8.595, 23.222], [10.143, 6.129, 19.986], [5.145, 7.267, 14.826], [1.47, 8.596, 23.226], [1.47, 4.818, 21.836], [1.57, 0.444, 17.994], [4.97, 10.065, 21.831], [8.47, 3.342, 23.22], [6.707, 3.496, 19.796], [8.472, 4.816, 21.834], [6.609, 5.128, 16.102], [8.455, 7.605, 19.542], [3.222, 2.049, 23.59], [3.226, 7.301, 23.598], [10.428, 9.529, 16.342], [6.721, 5.929, 22.125], [3.242, 0.891, 19.964], [10.198, 10.199, 18.417], [7.162, 0.3, 16.243], [4.969, 4.817, 21.834], [6.718, 7.301, 23.593], [6.72, 2.05, 23.588], [3.067, 8.605, 19.408], [2.546, 0.358, 14.621], [4.967, 7.342, 21.638], [10.384, 8.686, 19.672], [4.969, 2.091, 21.634], [10.217, 2.048, 23.593], [1.47, 10.066, 21.833], [3.22, 0.68, 22.119], [1.468, 7.344, 21.644], [8.267, 6.325, 17.966], [8.537, 2.474, 19.549], [8.472, 8.594, 23.224], [3.29, 4.611, 17.419], [3.22, 9.742, 23.646], [1.467, 2.093, 21.636], [4.969, 3.342, 23.22], [10.222, 9.741, 23.649], [10.218, 7.299, 23.602], [1.459, 7.131, 19.482], [10.22, 5.932, 22.128], [1.599, 2.258, 19.39], [1.469, 3.344, 23.222], [6.723, 0.679, 22.118], [3.22, 5.932, 22.126], [6.763, 10.262, 18.145], [4.666, 6.366, 17.798], [3.283, 6.267, 20.104], [6.814, 0.966, 19.892], [6.702, 4.906, 18.257], [4.921, 7.512, 19.549], [4.988, 2.383, 19.504], [6.72, 4.49, 23.648], [6.586, 6.168, 19.92], [4.989, 0.936, 18.06], [10.446, 3.434, 19.288], [1.702, 5.464, 18.303], [10.22, 4.489, 23.65], [3.434, 10.157, 18.259], [3.219, 4.49, 23.65], [2.88, 8.886, 16.576], [6.701, 8.693, 19.703], [8.566, 1.414, 16.12], [1.736, 2.912, 14.532], [6.599, 3.805, 14.673], [2.188, 1.622, 13.124], [4.378, 7.712, 16.445], [5.092, 3.688, 17.814], [10.408, 1.623, 15.977], [3.849, 6.022, 13.872], [0.148, 7.088, 17.506], [1.564, 9.932, 15.763], [6.942, 6.65, 14.865], [2.006, 2.919, 17.187], [7.421, 5.213, 13.735], [8.663, 1.094, 18.067], [8.499, 9.001, 17.965], [3.415, 5.297, 15.542], [8.246, 7.773, 15.192], [0.076, 4.3, 16.201], [9.362, 7.95, 16.539]]}, "structure_after_r2SCAN": {"cell_angstrom": [10.5, 10.5, 29.0], "elements": "O Si O O O O Si O O O Si O O Si O O Si Si Si O O Si O O O Si Si O Si O O O Si O O Si Si O O Si O Si O Si O O O O Si Si O O Si O O Si O O Si O O O O O O O Si O O O Si O O O Hf O O O O O Hf O O Hf O O Hf O O O Hf O O O Hf O O O Hf O Hf O O O O O O O O O O O Hf O O Hf Hf Hf O O Hf O O Hf Hf Hf Hf Hf Hf Hf O O O Hf Hf Hf O O O O O O Hf O O O Ga O Te Te Ga O O Ga O Ga Ga O O O O O O O Ga", "tags": "010010001011001101110100101100110100100110001000000100100001011101101111112212221112112212212112212111222112122222112122222121222111111121111212111111111111111111111", "positions_angstrom": [[7.891, 5.193, 6.489], [9.355, 1.776, 10.534], [6.822, 0.282, 8.219], [1.609, 0.13, 8.169], [1.804, 2.046, 10.357], [0.536, 1.276, 6.048], [8.693, 3.921, 7.153], [8.406, 7.182, 8.19], [3.406, 9.279, 11.83], [0.491, 7.145, 8.083], [8.784, 4.673, 10.266], [7.824, 1.698, 10.037], [2.058, 3.404, 5.539], [9.74, 7.282, 9.129], [9.622, 6.099, 10.282], [7.052, 8.846, 10.03], [4.563, 2.6, 8.428], [2.402, 8.016, 11.711], [1.469, 2.851, 15.698], [7.221, 4.888, 10.664], [5.439, 8.671, 7.922], [9.985, 9.334, 11.353], [3.94, 5.146, 5.4], [1.858, 6.798, 5.81], [2.61, 4.817, 9.832], [4.308, 0.776, 6.099], [5.976, 5.764, 11.247], [0.897, 8.723, 11.919], [6.03, 9.64, 9.073], [7.02, 7.79, 6.016], [6.053, 9.671, 12.319], [4.265, 1.18, 12.348], [7.302, 1.797, 8.485], [9.88, 8.736, 9.842], [4.41, 7.724, 5.654], [0.564, 7.515, 6.486], [7.116, 8.644, 11.632], [9.622, 7.086, 5.858], [4.414, 2.258, 5.35], [2.805, 3.382, 10.582], [9.863, 0.502, 11.467], [1.221, 1.483, 8.972], [6.127, 2.892, 8.525], [3.434, 6.524, 6.136], [5.142, 5.104, 12.478], [3.928, 3.719, 7.473], [5.436, 10.142, 5.742], [4.317, 1.161, 7.691], [8.194, 6.815, 6.61], [3.628, 3.622, 5.884], [8.135, 2.38, 7.201], [2.765, 6.985, 12.897], [0.884, 2.815, 6.468], [3.536, 6.479, 7.746], [10.127, 1.453, 9.154], [1.424, 10.497, 6.548], [8.848, 4.271, 8.714], [2.868, 0.084, 5.811], [5.616, 8.594, 6.305], [9.478, 3.355, 11.042], [0.703, 9.109, 6.229], [6.656, 7.117, 11.91], [2.807, 3.424, 12.178], [4.943, 10.339, 10.058], [10.112, 3.799, 6.38], [4.131, 2.735, 9.947], [3.42, 6.194, 9.389], [1.507, 2.741, 7.984], [4.944, 6.114, 10.017], [8.64, 8.844, 12.135], [4.67, 10.248, 11.665], [2.612, 7.374, 10.209], [5.647, 8.703, 17.276], [8.88, 3.65, 17.497], [10.769, 0.53, 21.645], [9.022, 9.914, 21.358], [10.858, 0.841, 19.506], [7.27, 9.592, 23.169], [9.02, 7.19, 21.166], [9.017, 1.94, 21.158], [10.563, 4.989, 17.547], [3.749, 3.309, 19.169], [8.68, 2.703, 14.569], [5.518, 8.444, 22.747], [10.629, 6.028, 19.537], [5.596, 7.128, 14.447], [2.018, 8.446, 22.75], [2.018, 4.667, 21.36], [2.083, 0.148, 17.399], [5.518, 9.914, 21.355], [9.018, 3.191, 22.744], [7.233, 3.348, 19.342], [9.019, 4.665, 21.358], [7.049, 4.879, 15.632], [8.971, 7.452, 19.078], [3.77, 1.899, 23.114], [3.773, 7.15, 23.123], [10.818, 9.398, 15.82], [7.269, 5.779, 21.649], [3.738, 0.752, 19.461], [10.697, 10.039, 17.924], [7.723, 0.15, 15.76], [5.516, 4.666, 21.359], [7.265, 7.151, 23.117], [7.268, 1.899, 23.112], [3.635, 8.473, 19.033], [2.984, 0.185, 14.35], [5.515, 7.191, 21.163], [10.91, 8.571, 19.228], [5.516, 1.94, 21.158], [10.765, 1.898, 23.117], [2.018, 9.915, 21.357], [3.768, 0.53, 21.643], [2.015, 7.193, 21.168], [8.754, 6.176, 17.495], [9.053, 2.325, 19.071], [9.02, 8.443, 22.749], [3.817, 4.599, 17.389], [3.767, 9.592, 23.17], [2.015, 1.942, 21.16], [5.517, 3.191, 22.744], [10.77, 9.59, 23.173], [10.766, 7.148, 23.126], [1.952, 7.065, 19.037], [10.768, 5.781, 21.652], [2.104, 2.163, 19.012], [2.017, 3.193, 22.746], [7.27, 0.528, 21.642], [3.767, 5.781, 21.651], [7.259, 10.105, 17.623], [5.385, 6.16, 17.46], [3.849, 6.07, 19.556], [7.34, 0.817, 19.395], [7.209, 4.75, 17.806], [5.508, 7.403, 19.107], [5.529, 2.195, 19.037], [7.268, 4.339, 23.172], [7.18, 6.033, 19.489], [5.5, 0.762, 17.574], [10.922, 3.319, 18.912], [2.089, 5.329, 18.005], [10.768, 4.338, 23.174], [3.957, 9.959, 17.786], [3.766, 4.339, 23.174], [3.322, 8.59, 16.234], [7.231, 8.574, 19.252], [9.133, 1.275, 15.645], [2.58, 2.778, 14.512], [7.089, 3.578, 14.215], [2.506, 1.586, 13.05], [4.754, 7.365, 16.063], [5.571, 3.509, 17.424], [10.976, 1.572, 15.569], [4.096, 6.012, 13.696], [0.621, 6.986, 17.077], [2.045, 9.71, 15.466], [7.342, 6.45, 14.367], [2.494, 2.851, 17.013], [7.846, 4.994, 13.268], [9.197, 0.95, 17.59], [8.999, 8.843, 17.508], [3.771, 5.579, 15.511], [8.691, 7.503, 14.746], [0.653, 4.222, 15.812], [9.823, 7.796, 16.053]]}, "run_times": ["melt and quench of 2 cells with the learned potential PET-MAD, 64 runs (165 atoms): 2,039 to 6,008 s each on 4 vCPUs (AMD EPYC, Intel Xeon).", "r²SCAN relaxation, 128 runs (165 atoms): 120 to 684 s each on 16 vCPUs (AMD EPYC, Intel Xeon).", "HSE06 single point, 4 runs (165 atoms): 611 to 783 s each on 16 vCPUs (AMD EPYC)."]}